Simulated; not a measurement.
{"formula": "Ti3Ru", "space_group": "Immm", "property": "plasma frequency and Fermi velocity", "method": {"name": "r²SCAN", "program": "The DFT code and BoltzTraP2 26.3.1", "known_error": "In our tests on 28 metals, its plasma frequencies missed the measured ones by 13% in the median and were mostly too high, most of all in the magnets Fe and FeSn, at 1.7 and 2.6 times the measured."}, "notes": ["BoltzTraP2 interpolated the bands from 1331 irreducible k-points. The sums over the Fermi surface are at 300 K, without spin–orbit coupling. The plasma frequency is Drude's, unscreened. All electrons are taken to have one mean free path λ, which isn't calculated. Correlations that make electrons heavier are left out."], "structure": {"cell": {"a": 3.1, "b": 4.484, "c": 9.02}, "sites": [["Ti", "2a", 0, 0, 0], ["Ti", "4j", 0.5, 0, 0.272], ["Ru", "2c", 0.5, 0.5, 0]], "relaxed_in": "r²SCAN", "starting_structure": "a calculated one from the Alexandria database"}, "values": {"plasma_frequency_eV": 3.94, "rms_fermi_velocity_1e5_m_per_s": 3.0, "resistivity_times_mean_free_path_1e-16_ohm_m2": 10.2, "lowest_plasma_frequency_eV": 3.56, "highest_plasma_frequency_eV": 4.48, "resistivity_times_mean_free_path_along_best_axis_1e-16_ohm_m2": 7.47, "resistivity_times_mean_free_path_along_worst_axis_1e-16_ohm_m2": 13.0}, "ground_state": {"method": "r²SCAN", "program": "dft", "energy_above_hull_meV_per_atom": 3, "magnetic_order": "none"}, "notes_on_the_results": {"notes": ["The plasma frequency is 4.48 eV along a, 3.71 along b and 3.56 along c, with a root mean square of 3.94.", "The resistivity times λ is 7.47 × 10⁻¹⁶ Ω m² along a, 12.1 along b and 13.0 along c, with a harmonic mean of 10.2."]}, "run_times": {"this_property": ["r²SCAN single point with band energies, 4 runs (4 atoms, 648 k-points): from 13 s (bands at 192 k-points) to 16 s (bands at 320 k-points) on 4 vCPUs, summing to 55 s.", "r²SCAN single point with band energies (4 atoms, 648 k-points, bands at 1,331 k-points): 9 s on 16 vCPUs (AMD EPYC).", "BoltzTraP2, band interpolation and Boltzmann transport, 3 runs (4 atoms, 5 bands): from 5 s (192 irreducible k-points) to 13 s (1,331 irreducible k-points) on 4 vCPUs (AMD EPYC), summing to 24 s.", "Together these used 7.7 vCPU-minutes."]}}